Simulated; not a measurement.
{"formula": "CaPtAg", "space_group": "Cmcm", "property": "Bader charges", "method": {"name": "r²SCAN, with Bader's analysis of the density", "program": "our DFT code", "known_error": "In our tests on over 100 crystals, our DFT code's and VASP's mean charges of an element differed by 0.01 e in the median, and by about 0.3 e at most, in perchlorates, where our DFT code's match a calculation with all the electrons."}, "notes": ["A Bader charge is not an oxidation state: in a salt it's usually smaller, and in an alloy it also counts how the atoms share the space.", "Our own script averages the atoms' charges, and gives any maximum of the density on a bond between two like atoms of a non-metal or metalloid to those atoms.", "Electrons between the atoms, as in an electride, count as an atom's unless the density has a maximum there.", "The values leave out spin–orbit coupling."], "structure": {"cell": {"a": 4.474, "b": 9.958, "c": 5.59}, "sites": [["Ca", "4c", 0, 0.2968, 0.25], ["Pt", "4c", 0, 0.5906, 0.25], ["Ag", "4a", 0, 0, 0]], "relaxed_in": "r²SCAN", "starting_structure": "a calculated one from the Alexandria database"}, "values": {"mean_charges_e": {"Ca": 1.39, "Pt": -1.22, "Ag": -0.18}, "mean_basin_volumes_Å3": {"Ca": 13.5, "Pt": 27.9, "Ag": 20.8}}, "ground_state": {"method": "r²SCAN", "program": "our DFT code", "energy_above_hull_meV_per_atom": 64, "magnetic_order": "none"}, "run_times": {"this_property": ["Our DFT code, r²SCAN single point with Bader charges (6 atoms, 756 k-points): 43 s on 4 vCPUs (Intel Xeon)."]}}